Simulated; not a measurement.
{"formula": "Ir", "space_group": "R-3m", "property": "orbital make-up of the electronic states", "method": {"name": "r²SCAN, with Löwdin's projections of the states", "program": "our DFT code", "known_error": "In our tests on 61 crystals, our DFT code and VASP agreed within 0.05 eV on a centre and 1 point on a share nine times in ten, but another choice of orbitals often changes a share by 10 to 60% of itself, and typically moves a centre by 0.1 eV, or by 0.3 for an early metal's d and 0.7 for a metal's p."}, "notes": ["Our DFT code projects the states on free atoms' orbitals, made orthogonal by Löwdin's method, and our own script averages over energy, so counts and shares are approximate.", "A shell's centre is the mean energy of the middle 80% of its filled states, over all its element's atoms, and its marks are the means around their 10% and 90% points. Its count includes its share of the bonds, so a formally empty shell has one too.", "Energies are from the Fermi level, and states are counted down to −12 eV. A shell may have gaps between its marks, so its centre is a mean and needn't be a level. Weight in a distant band can pull a mark far out, and the centre too.", "Densities of states are of both spins, and are converged to about 5%, except beside narrow peaks and in dips. Those at the Fermi level are averaged over about 0.1 eV, so beside a steep edge they take in its tail.", "The rest of the states lies in shells that aren't named, such as most elements' outer s, or in no orbital, as between the atoms. Most metals' empty p shells aren't projected on, so their neighbours' counts and shares take in part of that weight.", "These states are calculated without spin–orbit coupling, which would split Ir 5d."], "caution": "The crystal's structure or ground state is in some doubt; see the notes after the results.", "values": {"filled_shells": {"Ir 5d": {"electrons_per_atom": 7.8, "centre_eV": -3.61, "lower_mark_eV": -6.5, "upper_mark_eV": -0.8}}, "states_at_the_fermi_level_per_eV_per_atom": 0.82, "mean_states_per_eV_per_atom_in_ranges_from_the_fermi_level": {"−1.5 to 0 eV": 1.14, "−0.3 to 0 eV": 0.92, "0 to 0.3 eV": 0.74, "0 to 1.5 eV": 0.83}, "shares_at_the_fermi_level_percent": {"Ir 5d": 92, "the rest": 8}, "states_at_the_fermi_level_per_eV_per_atom_of_its_element": {"Ir 5d": 0.76}}, "structure": {"cell": {"a": 2.686, "c": 14.232}, "sites": [["Ir", "6c", 0, 0, 0.0886]], "relaxed_in": "r²SCAN", "starting_structure": "a calculated one from the Alexandria database"}, "ground_state": {"method": "r²SCAN", "program": "our DFT code", "energy_above_hull_meV_per_atom": 181, "magnetic_order": "none"}, "notes_on_the_results": {"notes": ["Within 1.5 eV of the Fermi level the density of states, per eV and atom and averaged over about 0.1 eV, is highest (1.40) at the lower end of that range. Within 1.5 eV of the Fermi level it is lowest (0.66) at +0.45 eV.", "The remaining notes are on the crystal's structure and ground state.", "Another structure of this formula, a measured one (COD 9008470) in space group Fm-3m, lies 181 meV per atom below the crystal."]}, "run_times": {"this_property": ["Our DFT code, r²SCAN single point with density of states (2 atoms, 15×15×15 k-mesh, 28×28×28 k-mesh for the density of states): 20 s on 4 vCPUs (Intel Xeon)."]}}